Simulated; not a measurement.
{"formula": "NaAc2MnO6", "space_group": "P2_1/c", "property": "orbital make-up of the electronic states", "method": {"name": "r²SCAN+U (U = 1.7 eV on Mn), with Löwdin's projections of the states", "program": "our DFT code", "known_error": "In our tests on eleven compounds of Cr to Ni, VASP's U, which acts on other orbitals than our DFT code's, gave the d states 1 to 9 points more of the valence edge, in one made the lowest empty state another band's, and moved the d states' centre up by up to 0.4 eV and the anion's p down by up to 0.6 in the five where those were compared, while another choice of orbitals often changes a share by 10 to 60% of itself."}, "notes": ["Our DFT code projects the states on free atoms' orbitals, made orthogonal by Löwdin's method, and our own script averages over energy, so counts and shares are approximate.", "A shell's centre is the mean energy of the middle 80% of its filled states, over all its element's atoms, and its marks are the means around their 10% and 90% points. Its count includes its share of the bonds, so a formally empty shell has one too.", "What a shell has below the lowest energy that is counted, as in the 2s bands of N, O and F, is left out, so its count can be short.", "Energies are from the Fermi level, and states are counted down to −12 eV. A shell may have gaps between its marks, so its centre is a mean and needn't be a level. Weight in a distant band can pull a mark far out, and the centre too.", "The U lowers the filled states of the shell that it acts on and raises the empty ones, so these figures depend on its size.", "Densities of states are of both spins, and are converged to about 5%, except beside narrow peaks and in dips. Those at the Fermi level are averaged over about 0.1 eV, so beside a steep edge they take in its tail.", "The rest of the states lies in shells that aren't named, such as most elements' outer s, or in no orbital, as between the atoms. Most metals' empty p shells aren't projected on, so their neighbours' counts and shares take in part of that weight.", "The d shell of Ac is wide enough to take in part of the neighbours' states, so its weight in the filled states and at the Fermi level can be too high.", "The f shell of Ac is empty in the free atom, so its count is mixed in from other states, and its weight in the filled states and at the Fermi level depends much on the projection.", "The values leave out spin–orbit coupling.", "The remaining notes are on the crystal's structure and ground state.", "r²SCAN+U can choose the wrong magnetic order, or give one to a crystal that really has none."], "caution": "The crystal's structure or ground state is in some doubt; see the notes after the results.", "structure": {"cell": {"a": 5.702, "b": 5.757, "c": 9.87, "beta": 125.26}, "sites": [["Na", "2a", 0, 0, 0], ["Mn", "2d", 0.5, 0, 0.5], ["Ac", "4e", 0.2424, 0.0423, 0.7493], ["O", "4e", 0.1967, 0.188, 0.4644], ["O", "4e", 0.2764, 0.7312, 0.4619], ["O", "4e", 0.3409, 0.0183, 0.271]], "relaxed_in": "r²SCAN+U (U = 1.7 eV on Mn)", "starting_structure": "a calculated one from the Alexandria database"}, "values": {"filled_shells": {"Mn 3d": {"electrons_per_atom": 4.8, "centre_eV": -3.47, "lower_mark_eV": -4.7, "upper_mark_eV": -0.7}, "Ac 6d": {"electrons_per_atom": 1.1, "centre_eV": -2.24, "lower_mark_eV": -4.0, "upper_mark_eV": -0.7}, "Ac 5f": {"electrons_per_atom": 0.4, "centre_eV": -1.81, "lower_mark_eV": -3.8, "upper_mark_eV": -0.4}, "O 2p": {"electrons_per_atom": 4.8, "centre_eV": -1.78, "lower_mark_eV": -3.7, "upper_mark_eV": -0.4}}, "states_at_the_fermi_level_per_eV_per_atom": 0.65, "mean_states_per_eV_per_atom_in_ranges_from_the_fermi_level": {"−1.5 to 0 eV": 1.14, "−0.3 to 0 eV": 0.81, "0 to 0.3 eV": 0.33, "0 to 1.5 eV": 0.066}, "shares_at_the_fermi_level_percent": {"O 2p": 85, "Mn 3d": 8, "Ac 5f": 2, "Ac 6d": 2, "the rest": 4}, "states_at_the_fermi_level_per_eV_per_atom_of_its_element": {"Mn 3d": 0.5, "Ac 6d": 0.053, "Ac 5f": 0.056, "O 2p": 0.92}}, "ground_state": {"method": "r²SCAN+U", "program": "our DFT code", "energy_above_hull_meV_per_atom": 62, "magnetic_order": "ferromagnetic"}, "notes_on_the_results": {"notes": ["Within 1.5 eV of the Fermi level the density of states, per eV and atom and averaged over about 0.1 eV, is highest (1.53) at −0.40 eV. It stays above half of that from −1.58 to −0.12 eV, which reaches beyond those 1.5 eV. Within 1.5 eV of the Fermi level it is lowest (0.000) at the upper end of that range.", "The remaining notes are on the crystal's structure and ground state.", "The electrons with a U may settle in several states, and this is the lowest that a search found in this cell.", "The crystal comes out as a metal with its U, which suits insulators: a U favours moments, and an order of charges or orbitals that would open a gap can be missed."]}, "run_times": {"this_property": ["Our DFT code, r²SCAN+U single point with density of states (20 atoms, 180 k-points, 1,152-point k-mesh for the density of states, spin-polarised): 4.8 min on 16 vCPUs (Intel Xeon)."]}}